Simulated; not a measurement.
{"formula": "Al2O3", "space_group": "R-3c", "property": "relaxed structure and ground state", "method": {"name": "r²SCAN+D4", "program": "dft", "in_general": "The crystal is relaxed with density functional theory in a plane-wave PAW code, using r²SCAN+D4, with spin. That is r²SCAN, a meta-GGA functional, with the D4 correction for dispersion forces. DFT starts from a learned potential's guess (PET-MAD or PET-OMat) where that lies near the starting structure, and from the starting structure too where the guess goes far. A few collinear magnetic orders are tried wherever a moment survives, and the relaxation keeps the starting symmetry unless such an order lowers it. All this is at 0 K, for perfectly ordered crystals, without zero-point energy, spin–orbit coupling or a Hubbard U. D4 adds an attraction between pairs of atoms, whose strength goes by their elements, their numbers of neighbours and their estimated charges, and a term for triples. For many elements the pairs' strength can change abruptly with the number of neighbours, which put steps of up to 40 meV per atom in the energies of their measured crystals as we scaled the cells. Such steps turned up with Be, Na, Mg, K, Ca, Cr, Mn, Fe, Co, Ni, Rb, Sr, Tc, Ru, Pd, In, Sn, Cs, Ba, Eu, Re, Os, Tl and Pb, though seldom with some of them. Smaller ones, of up to about 7 meV per atom, also turned up with some of the other elements, most often Mo and W."}, "structure": {"cell": {"a": 4.748, "c": 12.963}, "sites": [["Al", "12c", 0, 0, 0.1481], ["O", "18e", 0.3064, 0, 0.25]], "relaxed_in": "r²SCAN+D4", "starting_structure": "a measured one from the Crystallography Open Database", "before_relaxation": {"space_group": "R-3c", "cell": {"a": 4.758, "c": 12.99}, "sites": [["Al", "12c", 0, 0, 0.1477], ["O", "18e", 0.3062, 0, 0.25]]}}, "values": {"volume_Å3_per_atom": 8.44, "density_g_per_cm3": 4.01, "formation_energy_eV_per_atom": -3.362, "band_gap_eV": 7.23, "least_direct_gap_eV": 7.23, "magnetic_order": "none"}, "measured": ["Measured at 298 K: a = 4.758 Å and c = 12.990 Å (Schreyer et al., Journal of Applied Crystallography, 2014; COD 2300448). The relaxed volume is 0.6% smaller. In the measured cell, the relaxed fractional coordinates put every atom within 0.01 Å of its measured place."], "notes_on_the_results": {"notes": ["Relaxed Al₂O₃: space group R-3c, 10 atoms in the primitive cell, 8.44 Å³ per atom, 4.01 g/cm³", "Neighbours: Al has 6 O (3 at 1.85 and 3 at 1.97 Å) [AlO₆ octahedron, angles 80 to 101°]. O has 4 Al (2 at 1.85 and 2 at 1.97 Å). The shortest Al–Al distance is 2.64 Å.", "Formation energy: −3.362 eV per atom, from fcc Al (space group Fm-3m) and O₂ molecules.", "Magnetism: no moments survive from a start with parallel spins.", "Band gap (r²SCAN+D4): 7.23 eV, direct, at Γ."]}, "run_times": {"this_calculation": ["r²SCAN+D4 single point, 2 runs (10 atoms): 12 s (448 k-points) and 18 s (100 k-points, spin-polarised) on 4 vCPUs (Intel Xeon).", "r²SCAN+D4 relaxation (10 atoms, 100 k-points, 6 steps): 9 s on 4 vCPUs (Intel Xeon).", "r²SCAN+D4 single point with band energies, 2 runs (10 atoms, 100 k-points): 2 s (bands at 3 k-points) and 5 s (bands at 101 k-points) on 4 vCPUs (Intel Xeon).", "Together these used 3.1 vCPU-minutes."]}}